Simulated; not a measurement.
{"formula": "RbVO2(IO3)2", "space_group": "P-1", "property": "lattice thermal conductivity", "of": {"temperature_K": 300}, "method": {"name": "the phonons' Boltzmann equation with three-phonon, four-phonon and isotope scattering, and wave-like tunnelling between branches, on forces from r²SCAN", "program": "The DFT code, phono3py 4.13 and FourPhonon 1.3, with our own scripts for the force constants", "known_error": "In our test of r²SCAN near 300 K on 7 crystals with such strongly damped phonons, it was typically a factor of 1.4 from the measured value, and mostly too low."}, "notes": ["The conductivity is a mean over directions, for the perfect lattice as it is at 0 K, whether or not that survives to this temperature.", "The force constants were fitted to the forces in 142 randomly displaced supercells, with Born charges found by perturbation theory with r²SCAN.", "The strongest bonds set the cubic forces' share, which says little of a loosely held atom.", "The carriers' medians are weighted by the heat that each mode carries, and that of the free path needn't be the product of the other two. These medians follow whichever modes still carry the heat, so more scattering can raise them.", "The carriers' speed along a direction is only its part that way, and the figures that name no direction are of the mean.", "Branches are counted from the lowest at each wavevector.", "The phonons' mesh has 225 wavevectors, and a listed mode's share of the heat is that of all its equivalent wavevectors together. The modes nearest Γ also stand for the longer waves that the mesh misses, so their shares, and those of the lowest frequencies, depend on the mesh.", "Tunnelling between branches is in the conductivity, and is left out of the shares of the heat and of the medians.", "An element's sites are numbered in the order in which the structure lists them.", "Wavevectors q are in the reciprocal axes of the conventional cell.", "The values leave out spin–orbit coupling.", "The remaining notes are on the crystal's structure and ground state.", "In a chromate or an alkali metal's vanadate, the gap in r²SCAN can be too wide, as four were by 15 to 23% in our tests."], "caution": "Some of these results are doubtful; see the notes after them.", "structure": {"cell": {"a": 5.257, "b": 8.072, "c": 9.783, "alpha": 71.81, "beta": 91.01, "gamma": 88.88}, "sites": [["Rb", "2i", 0.2375, 0.3059, 0.4163], ["V", "2i", 0.2641, 0.8658, 0.8025], ["I", "2i", 0.1781, 0.3523, 0.9413], ["I", "2i", 0.2439, 0.8685, 0.2673], ["O", "2i", 0.0131, 0.0289, 0.6595], ["O", "2i", 0.0688, 0.1745, 0.1006], ["O", "2i", 0.1279, 0.5369, 0.1133], ["O", "2i", 0.1774, 0.2353, 0.8097], ["O", "2i", 0.2782, 0.6718, 0.4137], ["O", "2i", 0.304, 0.684, 0.7661], ["O", "2i", 0.424, 0.85, 0.9509], ["O", "2i", 0.5016, 0.0103, 0.671]], "relaxed_in": "r²SCAN", "starting_structure": "a measured one from the Crystallography Open Database"}, "values": {"conductivity_W_per_m_K": 0.87, "conductivity_by_axis_W_per_m_K": {"a": 1.2, "b": 0.9, "c": 0.52}, "principal_conductivities_W_per_m_K": [0.52, 0.87, 1.2], "isotopically_pure_conductivity_W_per_m_K": 0.87, "conductivity_in_100_nm_grains_W_per_m_K": 0.8, "conductivity_by_axis_within_one_100_nm_grain_W_per_m_K": {"a": 1.1, "b": 0.84, "c": 0.48}, "frequency_below_which_heat_is_carried_in_100_nm_grains_cm-1": {"50%": 40, "90%": 345}, "percent_of_heat_by_the_lowest_three_branches_in_100_nm_grains": 55, "lattice_thermal_diffusivity_mm2_per_s": 0.45, "isochoric_heat_capacity_MJ_per_m3_K": 1.94, "heat_carriers": {"median_free_path_nm": 5.9, "median_speed_km_per_s": 1.6, "median_lifetime_ps": 4.0, "percent_of_heat_capacity_that_carries_half_the_heat": 1.2}, "heat_carriers_along_the_best_direction": {"median_speed_km_per_s": 1.3, "median_lifetime_ps": 3.6, "percent_of_heat_capacity_that_carries_half_the_heat": 1.0}, "heat_carriers_along_the_worst_direction": {"median_speed_km_per_s": 0.91, "median_lifetime_ps": 5.8, "percent_of_heat_capacity_that_carries_half_the_heat": 0.39}, "frequency_below_which_heat_is_carried_cm-1": {"50%": 36, "90%": 319}, "percent_of_heat_by_frequency_cm-1": {"0 to 50": 63, "50 to 100": 16, "100 to 150": 2, "150 to 200": 2, "200 to 250": 3, "250 to 300": 3, "300 to 350": 3, "350 to 400": 2, "400 to 450": 0, "450 to 500": 1, "over 500": 5}, "percent_of_heat_by_branch": {"1": 17, "2": 19, "3": 24, "4": 3, "5": 4, "6": 2, "7 to 72": 31}, "modes_that_carry_the_most_heat": [{"branch": 3, "at": "q = (1/9, 0, 0)", "equivalent_wavevectors": 2, "frequency_cm-1": 29, "speed_km_per_s": 3.4, "lifetime_ps": 16, "percent_of_heat": 4.9}, {"branch": 3, "at": "q = (0, 0, 1/5)", "equivalent_wavevectors": 2, "frequency_cm-1": 21, "speed_km_per_s": 3.0, "lifetime_ps": 14, "percent_of_heat": 3.3}, {"branch": 3, "at": "q = (0, 1/5, 0)", "equivalent_wavevectors": 2, "frequency_cm-1": 28, "speed_km_per_s": 2.9, "lifetime_ps": 8.8, "percent_of_heat": 2.3}, {"branch": 2, "at": "q = (1/9, 0, 0)", "equivalent_wavevectors": 2, "frequency_cm-1": 16, "speed_km_per_s": 2.2, "lifetime_ps": 17, "percent_of_heat": 2.2}, {"branch": 1, "at": "q = (0, 0, 1/5)", "equivalent_wavevectors": 2, "frequency_cm-1": 10, "speed_km_per_s": 1.5, "lifetime_ps": 31, "percent_of_heat": 1.8}, {"branch": 2, "at": "q = (0, 1/5, 0)", "equivalent_wavevectors": 2, "frequency_cm-1": 18, "speed_km_per_s": 2.0, "lifetime_ps": 14, "percent_of_heat": 1.8}, {"branch": 3, "at": "q = (1/9, 0, −1/5)", "equivalent_wavevectors": 2, "frequency_cm-1": 34, "speed_km_per_s": 3.3, "lifetime_ps": 6.2, "percent_of_heat": 1.6}, {"branch": 3, "at": "q = (1/9, 1/5, 0)", "equivalent_wavevectors": 2, "frequency_cm-1": 40, "speed_km_per_s": 3.2, "lifetime_ps": 5.8, "percent_of_heat": 1.5}], "heat_capacity_weighted_anharmonic_linewidth_percent_of_frequency": 4.1, "cubic_forces_at_classical_thermal_displacements_percent_of_harmonic": 16, "four_phonon_percent_of_heat_carrying_phonons_scattering": 12, "tunnelling_percent_of_conductivity": 30}, "ground_state": {"method": "r²SCAN", "program": "dft", "energy_above_hull_meV_per_atom": 0, "magnetic_order": "none"}, "notes_on_the_results": {"notes": ["The direction of the lowest principal value lies 6° from c.", "The conductivity would be 11% higher without four-phonon scattering, and unchanged in the relaxation-time approximation.", "Our own correction for the longest sound waves, which phono3py's mesh samples poorly, gives 11% of the conductivity.", "The grains' walls are taken to scatter every phonon. The conductivity in grains includes 0.26 W/(m K) of tunnelling, which was calculated again with the walls' scattering added to the modes' widths. The values by axis within one grain include tunnelling.", "Tunnelling isn't calculated again for the mean values without four-phonon scattering and with one isotope of each element, but is held at 0.26 W/(m K).", "By the fitted force constants, the lowest optical mode at Γ is 49 cm⁻¹, with 37% of its kinetic energy on I (35% on I2), 28% on Rb, 25% on O and 10% on V; and the lowest mode of the waves that double the cell, at q = (0, 0, 1/2), is 21 cm⁻¹, moving the atoms mostly along b, with 54% of its kinetic energy on I (29% on I1 and 26% on I2), 26% on O and 11% on V. Under 40 cm⁻¹ the fit can be off by tens of cm⁻¹, and can hide a weak instability. A mode can be low because its atoms are heavy, so these shares needn't show which atom is held most loosely.", "At 300 K its phonons are strongly damped. Heat then also shifts their frequencies, which is left out, and can change the value by a third or more.", "A separate calculation of its harmonic spectrum, by frozen waves, found no imaginary mode at its own wavevectors."]}, "run_times": {"this_property": ["Drawing of randomly displaced supercells: 4 s on 4 vCPUs (AMD EPYC).", "r²SCAN single point, 146 runs: from 7 s (72 atoms, 4 k-points) to 51 s (120 atoms, 4 k-points) on 16 vCPUs, summing to 51 min.", "r²SCAN DFPT permittivity and Born charges with their ground state (24 atoms, 30 k-points, further k-points of its own for the field's response): 30 s on 16 vCPUs (Intel Xeon).", "phono3py and FourPhonon, phonon Boltzmann transport with three-phonon scattering and randomly sampled four-phonon processes, after a fit of force constants to given forces (24 atoms, 225 three-phonon q-points): 19 min on 16 vCPUs (AMD EPYC).", "Together these used 19 vCPU-hours."]}}